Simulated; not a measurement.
{"formula": "TiSnS2", "space_group": "P3m1", "property": "Bader charges", "method": {"name": "r²SCAN+rVV10, with Bader's analysis of the density", "program": "our DFT code", "known_error": "In our tests on over 100 crystals, our DFT code's and VASP's mean charges of an element differed by 0.01 e in the median, and by about 0.3 e at most, in perchlorates, where our DFT code's match a calculation with all the electrons."}, "notes": ["A Bader charge is not an oxidation state: in a salt it's usually smaller, and in an alloy it also counts how the atoms share the space.", "Our own script averages the atoms' charges, and gives any maximum of the density on a bond between two like atoms of a non-metal or metalloid to those atoms.", "Electrons between the atoms, as in an electride, count as an atom's unless the density has a maximum there.", "The values leave out spin–orbit coupling."], "caution": "The crystal's structure or ground state is in some doubt; see the notes after the results.", "structure": {"cell": {"a": 3.373, "c": 8.369}, "sites": [["Ti", "1a", 0, 0, 0], ["Sn", "1b", "1/3", "2/3", 0.4932], ["S", "1b", "1/3", "2/3", 0.1741], ["S", "1c", "2/3", "1/3", 0.8281]], "relaxed_in": "r²SCAN+rVV10", "starting_structure": "a calculated one from the Alexandria database"}, "values": {"mean_charges_e": {"Ti": 1.76, "Sn": 0.43, "S": -1.09}, "mean_basin_volumes_Å3": {"Ti": 8.9, "Sn": 27.3, "S": 23.2}}, "ground_state": {"method": "r²SCAN+rVV10", "program": "our DFT code", "energy_above_hull_meV_per_atom": 53, "magnetic_order": "none"}, "notes_on_the_results": {"notes": ["The remaining notes are on the crystal's structure and ground state.", "Another structure of this formula, one from Alexandria in space group R-3m, lies 22 meV per atom below the crystal."]}, "run_times": {"this_property": ["Our DFT code, r²SCAN+rVV10 single point with Bader charges (4 atoms, 3,087 k-points): 56 s on 4 vCPUs (Intel Xeon)."]}}